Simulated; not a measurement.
{"formula": "KAgBr6", "space_group": "P-1", "property": "Bader charges", "method": {"name": "r²SCAN+rVV10, with Bader's analysis of the density", "program": "our DFT code", "known_error": "In our tests on over 100 crystals, our DFT code's and VASP's mean charges of an element differed by 0.01 e in the median, and by about 0.3 e at most, in perchlorates, where our DFT code's match a calculation with all the electrons."}, "notes": ["Sites are numbered by element in the order of the structure's list, and are given only where an element's atoms differ by 0.05 e or more.", "A Bader charge is not an oxidation state: in a salt it's usually smaller, and in an alloy it also counts how the atoms share the space.", "Our own script averages the atoms' charges, and gives any maximum of the density on a bond between two like atoms of a non-metal or metalloid to those atoms.", "The remaining notes are on the crystal's structure and ground state.", "r²SCAN+rVV10 puts Cu's and Ag's filled d levels too high, so such a compound's gap is typically 1 to 2 eV too narrow, and can close."], "caution": "The crystal's structure or ground state is in some doubt; see the notes after the results.", "values": {"mean_charges_e": {"K": 0.86, "Ag": 0.48, "Br": -0.22}, "charges_of_unlike_sites_e": {"Br1": -0.12, "Br2": -0.09, "Br3": -0.46}, "mean_basin_volumes_Å3": {"K": 21.4, "Ag": 24.9, "Br": 35.3}}, "structure": {"cell": {"a": 5.227, "b": 7.898, "c": 8.189, "alpha": 117.15, "beta": 99.54, "gamma": 108.15}, "sites": [["K", "1a", 0, 0, 0], ["Ag", "1h", 0.5, 0.5, 0.5], ["Br", "2i", 0.1007, 0.5685, 0.9091], ["Br", "2i", 0.1982, 0.0747, 0.4612], ["Br", "2i", 0.3428, 0.7698, 0.7025]], "relaxed_in": "r²SCAN+rVV10", "starting_structure": "a calculated one from the Alexandria database"}, "ground_state": {"method": "r²SCAN+rVV10", "program": "our DFT code", "energy_above_hull_meV_per_atom": 82, "magnetic_order": "none"}, "notes_on_the_results": {"notes": ["The basins leave out 3% of the cell, where the density is under 0.001 electrons per bohr³.", "The remaining notes are on the crystal's structure and ground state.", "The crystal's relaxation moved far from the starting structure."]}, "run_times": {"this_property": ["Our DFT code, r²SCAN+rVV10 single point with Bader charges (8 atoms, 175 k-points): 10 s on 16 vCPUs (Intel Xeon)."]}}